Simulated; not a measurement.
{"formula": "Rb2NpPuSe4", "space_group": "P2/m", "property": "refractive index and optical absorption", "method": {"name": "r²SCAN+rVV10 by independent particles, moved to HSE06's gap, without excitons, local fields, phonons or spin–orbit coupling", "program": "dft", "known_error": "We have no test on magnets, and in our tests on 54 other crystals with direct gaps over 1.2 eV, it missed the refractive index measured below the gap by 3% on average."}, "notes": ["Spin–orbit coupling, which is left out, splits a partly filled f shell, and may change the gap and this spectrum markedly.", "The onsets share the error of HSE06's gap. We have no test on such magnets, and in our tests on four magnetic dioxides of actinides HSE06 missed the measured gap by 0.3 eV on average.", "Coordinates of k are in the reciprocal axes of the conventional cell.", "The remaining notes are on the crystal's structure and ground state.", "A partly filled 5f shell has several states in r²SCAN, and a calculation can end in one that is up to 0.1 eV per atom above the lowest, with another gap and another ranking of the magnetic orders.", "The ground state's moments on neptunium and plutonium are the spins alone, without the orbital moments that spin–orbit coupling brings. The real moments on neptunium and plutonium, and their order, may be quite different, or they may vanish.", "r²SCAN puts the filled 5f levels of neptunium and plutonium too high and the empty ones too low, so the real gap may be much wider than r²SCAN's.", "r²SCAN+rVV10 can choose the wrong magnetic order, or give one to a crystal that really has none."], "caution": "Some of these results are doubtful; see the notes after them.", "structure": {"cell": {"a": 7.46, "b": 4.345, "c": 8.261, "beta": 107.7}, "sites": [["Rb", "1a", 0, 0, 0], ["Rb", "1e", 0.5, 0.5, 0], ["Np", "1f", 0, 0.5, 0.5], ["Pu", "1g", 0.5, 0, 0.5], ["Se", "2m", 0.2339, 0, 0.7006], ["Se", "2n", 0.2674, 0.5, 0.3002]], "relaxed_in": "r²SCAN+rVV10", "starting_structure": "a calculated one from the Alexandria database"}, "values": {"refractive_index_at_long_wavelengths": 2.36, "electronic_permittivity": 5.59, "refractive_index_at_589_nm": 2.75, "refractive_index_at_589_nm_by_polarisation": {"nearly perpendicular to the ab plane": 2.28, "along b": 2.74, "at 5° from a": 3.23}, "birefringence_at_long_wavelengths": 0.331, "birefringence_at_589_nm": 0.949, "abbe_number": null, "onset_of_direct_absorption_at_1_per_μm_eV": 1.82, "onset_above_band_gap_eV": 0.24, "onset_of_direct_absorption_at_10_per_μm_eV": 2.07, "direct_absorption_at_589_nm_per_μm": 13, "efficiency_of_an_ideal_solar_cell_0.5_μm_thick_by_direct_absorption_percent": 23.7}, "ground_state": {"method": "r²SCAN+rVV10", "program": "dft", "energy_above_hull_meV_per_atom": 0, "magnetic_order": "ferromagnetic", "kind_of_order_is_decided_in_this_method": false}, "notes_on_the_results": {"notes": ["Every transition is moved up by 1.10 eV, which makes the least direct gap 1.60 eV, as in HSE06. That is also its band gap, to within 0.02 eV.", "The transition across r²SCAN+rVV10's least direct gap, at the zone-boundary point k = (0.5, 0.5, −0.5), is forbidden or nearly so: its Kane energy 2|p|²/m is under 0.01 eV. The first transition at that point whose mean Kane energy is 1 eV or more lies 2.65 eV higher.", "Some polarisation reaches 1 per μm at 1.78 eV, and at 2.11 eV all of them do, a spread of 0.33 eV. The first polarisation lies along b and the last perpendicular to the ab plane, 90° apart.", "Up to 9 eV, the mean ε₂, smoothed by 0.1 eV, has peaks of 2.8 at 2.1 eV, 2.6 at 2.7 eV, 5.4 at 5.4 eV and 6.8 at 8.4 eV.", "Light of 589 nm lies above the direct gap, so the index there is the real part of a complex one, which we haven't tested and which can change fast with the wavelength. The mean index doesn't rise from 656 nm to 486, where it is 2.84 and 2.52, so it has no Abbe number.", "The mean indices, the absorption, its onsets and the efficiency are from n and k averaged over the three principal polarisations, whose permittivities are the eigenvalues of the complex tensor. The electronic permittivity is the mean of those eigenvalues in the static limit, and so needn't be the mean index squared. At 589 nm the three polarisations have indices of 2.29, 2.74 and 3.23, and coefficients 4πk/λ of 0.95, 10 and 27 per μm. The onsets that are given for single polarisations are for linear ones, which needn't be these. Where the polarisations differ much, a real film or powder can be far from their mean, depending on its grains' size and orientation.", "Sunlight (AM1.5G) offers 26.3 mA/cm² above the band gap of 1.58 eV, of which a film 500 nm thick on a mirror, with no reflection at its front, absorbs 20.3. With only the radiative loss of a perfect absorber with that gap, a film's efficiency would be 23.7%. That is as uncertain as the absorption near the edge.", "The shift exceeds the gap that it corrects, so the strength of the absorption near the edge is uncertain. Where that absorption is strong, the index is uncertain too, even at long wavelengths. In a magnet one shift for all transitions is crude, and those within an ion's own shell, which colour many such crystals, are missing. With Np and Pu, spin–orbit coupling could lower the edge by anything from almost nothing to about 1.2 eV, and no value from this spectrum is corrected for that. If p, d or f levels of Np and Pu form a band edge, spin–orbit coupling mixes them, which can brighten a weak or forbidden transition, though not one that parity forbids, and can shrink the spread between polarisations. r²SCAN+rVV10 misplaces the f levels of Np and Pu, so the transitions from or to them are unreliable.", "The remaining notes are on the crystal's structure and ground state.", "The gap depends on the magnetic order: on the k-points of the final runs in r²SCAN+rVV10, an order with opposed spins at +15.1 meV per Np or Pu atom has a gap about 0.5 eV wider than the given order's.", "A run with spin–orbit coupling can settle in several states, so it was started both afresh and from the saved density of a run without the coupling. The start from the density gives the values with the coupling, since it ended 99 meV per Np or Pu atom below the fresh start, which had no gap, or one under 0.05 eV. These starts can't rule out a still lower state. Each run that read the density was on the DFT code, and its time includes a repeat of the run that saved it."]}, "run_times": {"this_property": ["HSE06 single point with band energies, 2 runs (8 atoms, 45 k-points, bands at 7 k-points, spin-polarised): 7.9 to 28 min each on 16 vCPUs (Intel Xeon).", "PBEsol+U single point, 2 runs (8 atoms, 12 k-points, spin-polarised): 25 s to 2.1 min each on 4 vCPUs (Intel Xeon).", "PBEsol+U search for the lowest filling of the orbitals (8 atoms, 12 k-points, spin-polarised, light settings): 3.2 min on 4 vCPUs (Intel Xeon).", "r²SCAN+rVV10 single point with independent-particle optics, 2 runs (8 atoms, 160 k-points, spin-polarised): 2.8 min (1 k-point for the optics, 36 empty bands) and 5.8 min (69 empty bands, k·p interpolation between the k-points) on 16 vCPUs (AMD EPYC).", "Together these used 12 vCPU-hours."]}}